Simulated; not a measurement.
{"formula": "BaPd2Sn5", "space_group": "Immm", "property": "electric field gradients and quadrupole couplings", "method": {"name": "r²SCAN", "program": "our DFT code", "known_error": "In our tests on 74 crystals, 83 quadrupole couplings of various elements lay typically 10% from the measured ones, and within 25% four times in five, though small ones can be far off."}, "notes": ["The gradients are for atoms at rest. Vzz is the tensor's principal value of largest size. A coupling is the size of eQVzz/h, for the isotope's tabulated quadrupole moment Q (Stone, IAEA, INDC(NDS)-0833, 2021). A site's number counts its element's sites in the structure's order.", "Spin–orbit coupling is left out, which can move the gradients at and beside Sn. In our tests it moved some heavy elements' by next to nothing, and Bi's in Bi₂Se₃ by over half.", "The gradient at Pd is what is left of large parts that cancel. In our repeats of gradients over 0.3 × 10²¹ V/m² that passed our other checks, our DFT code's and VASP's sizes differed by over a quarter at 3 of 36 sites of Pd and 12 of 55 of Pt."], "caution": "Some of these results are doubtful; see the notes after them.", "structure": {"cell": {"a": 4.511, "b": 7.717, "c": 11.967}, "sites": [["Ba", "2a", 0, 0, 0], ["Pd", "4j", 0.5, 0, 0.2789], ["Sn", "2d", 0.5, 0, 0.5], ["Sn", "8l", 0, 0.2032, 0.3446]], "relaxed_in": "r²SCAN", "starting_structure": "a calculated one from the Alexandria database"}, "values": {"sites": {"Ba": {"Vzz_1e21_V_per_m2": 0.9, "asymmetry": 0.8, "Vzz_axis": "along c", "isotope": "137Ba", "quadrupole_coupling_size_MHz": 5.14, "highest_NQR_line_MHz": 2.83}, "Pd": {"Vzz_1e21_V_per_m2": 1.69, "asymmetry": 0.05, "isotope": "105Pd", "quadrupole_coupling_size_MHz": 27.0, "highest_NQR_line_MHz": 8.1}, "Sn1": {"Vzz_1e21_V_per_m2": 14.0, "asymmetry": 0.76}, "Sn2": {"Vzz_1e21_V_per_m2": -7.29, "asymmetry": 0.7}}}, "ground_state": {"method": "r²SCAN", "program": "our DFT code", "energy_above_hull_meV_per_atom": 119, "magnetic_order": "none"}, "notes_on_the_results": {"notes": ["At Pd, Sn1 and Sn2, a coarser mesh of k-points may change the gradient by up to a quarter, or by 0.04 × 10²¹ V/m² where it is small.", "Where the asymmetry is near 1, Vzz's sign and axis say little."]}, "run_times": {"this_property": ["Our DFT code, r²SCAN single point with electric field gradients, 2 runs (8 atoms): 16 s (1,080 k-points) and 30 s (1,944 k-points) on 16 vCPUs (Intel Xeon)."]}}